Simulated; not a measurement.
{"material": "amorphous Ti₀.₇Y₀.₃O₁.₈₅ on 4H-SiC", "family": "amorphous insulators on GaN and silicon carbide", "design": {"channel": "4H-SiC", "host": "Ti", "guest": "Y", "share": 0.3, "nitrogen": 0}, "what": "one periodic stack of amorphous Ti₀.₇Y₀.₃O₁.₈₅ and 4H-SiC(0001), with two interfaces", "formula": "Ti23Y10C120H24O73Si120", "method": "Quenched from the melt with the learned potential PET-MAD, and partly relaxed in r²SCAN with the channel's inner planes held. The barriers use this stack's line-up, HSE06 edges for the channel, and dielectric-dependent PBE0 edges for the vibrating glass. The channel is two mirrored halves, whose backs are capped with hydrogen and face each other across a gap.", "check_against_measurements": {"summary": "Barriers for holes were compared with 18 photoemission values from three groups, mostly of simple oxides on GaN. A change of insulator within one group's values was 0.63 eV off, against 1.03 eV for predicting no change, but among the metal oxides alone it was hardly better than predicting no change. Barriers for electrons failed the same check (1.6 eV off, no better than no change), and oxynitrides, the interface's own dipole and the other properties are unchecked.", "properties": {"barrier for holes": {"bar": "missed, with an error in a change of 0.63 eV, where 0.5 was allowed and predicting no change gives 1.03", "least_change_taken_as_resolved": "0.65 eV"}}, "failed": {"barrier for electrons": "an error in a change of 1.63 eV, against a bar of 0.50 and 1.60 for predicting no change"}}, "known_limit": "Against 12 measured cases on GaN and SiC, ten of this method's conduction edges were within about 0.8 eV, as often high as low. MgO's was about 3 eV too low, and that of an oxide of Al and Ti 1.5 eV too high. So a change in the barrier for electrons between insulators was no better than predicting none.", "caveats": ["By our own rule, a cell is partly crystallised if its cations' strongest Bragg peak is over half a perfect crystal's. Glassy ones have 0.15 to 0.4 of it, and some lie between.", "The hybrid's gaps of these glasses can miss those of real films by about 2 eV either way. Silica's is 9.9 eV against a measured 8.9 (Afanas'ev and Stesmans, 2000), and MgO's barriers on GaN are 2.3 eV for holes and 0.1 for electrons, against a measured 1.2 and 2.8 (Supardan and colleagues, 2019)."], "quench_ps": 13.8, "partly_crystallised": false, "strongest_bragg_peak_of_the_cations": 0.246, "barriers_ev": {"electrons": -0.313, "holes": 2.081}, "r2scan_gap_at_one_k_point_ev": 1.78, "largest_force_left_ev_angstrom": 0.139, "structure_from_learned_potential": {"lattice_angstrom": [[9.228, 5.328, 0.0], [-9.228, 5.328, 0.0], [0.0, 0.0, 43.65]], "sites_fractional": [["Si", 0.9945, 0.5012, 0.6294], ["Si", 0.1663, 0.832, 0.6258], ["Si", 0.9996, 0.9997, 0.6259], ["Si", 0.1647, 0.3337, 0.6278], ["Si", 0.3326, 0.6681, 0.6285], ["Si", 0.329, 0.1644, 0.6278], ["Si", 0.4954, 0.5006, 0.6289], ["Si", 0.6696, 0.8387, 0.6282], ["Si", 0.4999, 0.9998, 0.6282], ["Si", 0.6594, 0.3292, 0.6282], ["Si", 0.8287, 0.6653, 0.6277], ["Si", 0.8314, 0.1667, 0.6281], ["C", 0.1638, 0.6641, 0.6137], ["C", 0.334, 0.0005, 0.6131], ["C", 0.1656, 0.1663, 0.6127], ["C", 0.3317, 0.502, 0.6135], ["C", 0.5005, 0.8347, 0.6138], ["C", 0.4952, 0.3328, 0.614], ["C", 0.6639, 0.6681, 0.6141], ["C", 0.8344, 0.0023, 0.6129], ["C", 0.6646, 0.1659, 0.6134], ["C", 0.8276, 0.4975, 0.614], ["C", 0.9975, 0.8308, 0.6127], ["C", 0.9968, 0.3352, 0.6146], ["Si", 0.166, 0.6655, 0.5703], ["Si", 0.3339, 0.0004, 0.57], ["Si", 0.1669, 0.1668, 0.5699], ["Si", 0.3333, 0.5006, 0.5705], ["Si", 0.5001, 0.8335, 0.5704], ["Si", 0.4989, 0.3333, 0.5705], ["Si", 0.6658, 0.6669, 0.5706], ["Si", 0.8334, 0.0005, 0.57], ["Si", 0.6663, 0.1665, 0.5703], ["Si", 0.8322, 0.4992, 0.5705], ["Si", 0.9993, 0.8326, 0.5698], ["Si", 0.9993, 0.334, 0.5708], ["C", 0.1667, 0.5, 0.5558], ["C", 0.3333, 0.8333, 0.5558], ["C", 0.1667, 1.0, 0.5558], ["C", 0.3333, 0.3333, 0.5558], ["C", 0.5, 0.6667, 0.5558], ["C", 0.5, 0.1667, 0.5558], ["C", 0.6667, 0.5, 0.5558], ["C", 0.8333, 0.8333, 0.5558], ["C", 0.6667, 1.0, 0.5558], ["C", 0.8333, 0.3333, 0.5558], ["C", 0.0, 0.6667, 0.5558], ["C", 0.0, 0.1667, 0.5558], ["Si", 0.1667, 0.5, 0.5124], ["Si", 0.3333, 0.8333, 0.5124], ["Si", 0.1667, 1.0, 0.5124], ["Si", 0.3333, 0.3333, 0.5124], ["Si", 0.5, 0.6667, 0.5124], ["Si", 0.5, 0.1667, 0.5124], ["Si", 0.6667, 0.5, 0.5124], ["Si", 0.8333, 0.8333, 0.5124], ["Si", 0.6667, 1.0, 0.5124], ["Si", 0.8333, 0.3333, 0.5124], ["Si", 0.0, 0.6667, 0.5124], ["Si", 0.0, 0.1667, 0.5124], ["C", 0.1667, 0.6667, 0.498], ["C", 0.3333, 0.0, 0.498], ["C", 0.1667, 0.1667, 0.498], ["C", 0.3333, 0.5, 0.498], ["C", 0.5, 0.8333, 0.498], ["C", 0.5, 0.3333, 0.498], ["C", 0.6667, 0.6667, 0.498], ["C", 0.8333, 0.0, 0.498], ["C", 0.6667, 0.1667, 0.498], ["C", 0.8333, 0.5, 0.498], ["C", 0.0, 0.8333, 0.498], ["C", 0.0, 0.3333, 0.498], ["Si", 0.1667, 0.6667, 0.4548], ["Si", 0.3333, 0.0, 0.4548], ["Si", 0.1667, 0.1667, 0.4548], ["Si", 0.3333, 0.5, 0.4548], ["Si", 0.5, 0.8333, 0.4548], ["Si", 0.5, 0.3333, 0.4548], ["Si", 0.6667, 0.6667, 0.4548], ["Si", 0.8333, 0.0, 0.4548], ["Si", 0.6667, 0.1667, 0.4548], ["Si", 0.8333, 0.5, 0.4548], ["Si", 0.0, 0.8333, 0.4548], ["Si", 0.0, 0.3333, 0.4548], ["C", 1.0, 0.5, 0.4405], ["C", 0.1667, 0.8333, 0.4405], ["C", 0.0, 0.0, 0.4405], ["C", 0.1667, 0.3333, 0.4405], ["C", 0.3333, 0.6667, 0.4405], ["C", 0.3333, 0.1667, 0.4405], ["C", 0.5, 0.5, 0.4405], ["C", 0.6667, 0.8333, 0.4405], ["C", 0.5, 1.0, 0.4405], ["C", 0.6667, 0.3333, 0.4405], ["C", 0.8333, 0.6667, 0.4405], ["C", 0.8333, 0.1667, 0.4405], ["Si", 1.0, 0.5, 0.3971], ["Si", 0.1667, 0.8333, 0.3971], ["Si", 0.0, 0.0, 0.3971], ["Si", 0.1667, 0.3333, 0.3971], ["Si", 0.3333, 0.6667, 0.3971], ["Si", 0.3333, 0.1667, 0.3971], ["Si", 0.5, 0.5, 0.3971], ["Si", 0.6667, 0.8333, 0.3971], ["Si", 0.5, 1.0, 0.3971], ["Si", 0.6667, 0.3333, 0.3971], ["Si", 0.8333, 0.6667, 0.3971], ["Si", 0.8333, 0.1667, 0.3971], ["C", 0.1667, 0.6667, 0.3826], ["C", 0.3333, 0.0, 0.3826], ["C", 0.1667, 0.1667, 0.3826], ["C", 0.3333, 0.5, 0.3826], ["C", 0.5, 0.8333, 0.3826], ["C", 0.5, 0.3333, 0.3826], ["C", 0.6667, 0.6667, 0.3826], ["C", 0.8333, 0.0, 0.3826], ["C", 0.6667, 0.1667, 0.3826], ["C", 0.8333, 0.5, 0.3826], ["C", 0.0, 0.8333, 0.3826], ["C", 0.0, 0.3333, 0.3826], ["H", 0.1667, 0.6667, 0.3581], ["H", 0.3333, 0.0, 0.3581], ["H", 0.1667, 0.1667, 0.3581], ["H", 0.3333, 0.5, 0.3581], ["H", 0.5, 0.8333, 0.3581], ["H", 0.5, 0.3333, 0.3581], ["H", 0.6667, 0.6667, 0.3581], ["H", 0.8333, 0.0, 0.3581], ["H", 0.6667, 0.1667, 0.3581], ["H", 0.8333, 0.5, 0.3581], ["H", 0.0, 0.8333, 0.3581], ["H", 0.0, 0.3333, 0.3581], ["Si", 0.9976, 0.5024, 0.9998], ["Si", 0.167, 0.8351, 0.9998], ["Si", 0.0007, 0.0028, 0.0017], ["Si", 0.1667, 0.3359, 0.0006], ["Si", 0.3344, 0.6719, 0.0014], ["Si", 0.3318, 0.1683, 0.9997], ["Si", 0.4997, 0.5037, 0.9981], ["Si", 0.6702, 0.841, 0.9982], ["Si", 0.4998, 0.9994, 0.0005], ["Si", 0.6675, 0.3351, 0.9996], ["Si", 0.8345, 0.6683, 0.0003], ["Si", 0.8358, 0.168, 0.9996], ["C", 0.1654, 0.6688, 0.0144], ["C", 0.3329, 0.0016, 0.0142], ["C", 0.1671, 0.1695, 0.015], ["C", 0.3335, 0.5029, 0.0142], ["C", 0.5027, 0.8356, 0.0149], ["C", 0.5001, 0.3357, 0.0133], ["C", 0.6675, 0.6706, 0.0128], ["C", 0.8347, 0.0026, 0.015], ["C", 0.6675, 0.1679, 0.0135], ["C", 0.8316, 0.5011, 0.0149], ["C", 0.0012, 0.8351, 0.0143], ["C", 0.0001, 0.3363, 0.014], ["Si", 0.1662, 0.6671, 0.0577], ["Si", 0.3331, 0.0002, 0.0576], ["Si", 0.1669, 0.1673, 0.0579], ["Si", 0.3336, 0.5004, 0.0575], ["Si", 0.501, 0.8338, 0.0578], ["Si", 0.5001, 0.334, 0.0571], ["Si", 0.6665, 0.6674, 0.0568], ["Si", 0.8332, 0.0002, 0.0578], ["Si", 0.6669, 0.1669, 0.0573], ["Si", 0.8327, 0.5, 0.0578], ["Si", 0.0003, 0.8334, 0.0578], ["Si", 0.9999, 0.3338, 0.0575], ["C", 0.1667, 0.5, 0.072], ["C", 0.3333, 0.8333, 0.072], ["C", 0.1667, 1.0, 0.072], ["C", 0.3333, 0.3333, 0.072], ["C", 0.5, 0.6667, 0.072], ["C", 0.5, 0.1667, 0.072], ["C", 0.6667, 0.5, 0.072], ["C", 0.8333, 0.8333, 0.072], ["C", 0.6667, 1.0, 0.072], ["C", 0.8333, 0.3333, 0.072], ["C", 0.0, 0.6667, 0.072], ["C", 0.0, 0.1667, 0.072], ["Si", 0.1667, 0.5, 0.1154], ["Si", 0.3333, 0.8333, 0.1154], ["Si", 0.1667, 1.0, 0.1154], ["Si", 0.3333, 0.3333, 0.1154], ["Si", 0.5, 0.6667, 0.1154], ["Si", 0.5, 0.1667, 0.1154], ["Si", 0.6667, 0.5, 0.1154], ["Si", 0.8333, 0.8333, 0.1154], ["Si", 0.6667, 1.0, 0.1154], ["Si", 0.8333, 0.3333, 0.1154], ["Si", 0.0, 0.6667, 0.1154], ["Si", 0.0, 0.1667, 0.1154], ["C", 0.1667, 0.6667, 0.1298], ["C", 0.3333, 0.0, 0.1298], ["C", 0.1667, 0.1667, 0.1298], ["C", 0.3333, 0.5, 0.1298], ["C", 0.5, 0.8333, 0.1298], ["C", 0.5, 0.3333, 0.1298], ["C", 0.6667, 0.6667, 0.1298], ["C", 0.8333, 0.0, 0.1298], ["C", 0.6667, 0.1667, 0.1298], ["C", 0.8333, 0.5, 0.1298], ["C", 0.0, 0.8333, 0.1298], ["C", 0.0, 0.3333, 0.1298], ["Si", 0.1667, 0.6667, 0.1731], ["Si", 0.3333, 0.0, 0.1731], ["Si", 0.1667, 0.1667, 0.1731], ["Si", 0.3333, 0.5, 0.1731], ["Si", 0.5, 0.8333, 0.1731], ["Si", 0.5, 0.3333, 0.1731], ["Si", 0.6667, 0.6667, 0.1731], ["Si", 0.8333, 0.0, 0.1731], ["Si", 0.6667, 0.1667, 0.1731], ["Si", 0.8333, 0.5, 0.1731], ["Si", 0.0, 0.8333, 0.1731], ["Si", 0.0, 0.3333, 0.1731], ["C", 1.0, 0.5, 0.1873], ["C", 0.1667, 0.8333, 0.1873], ["C", 0.0, 0.0, 0.1873], ["C", 0.1667, 0.3333, 0.1873], ["C", 0.3333, 0.6667, 0.1873], ["C", 0.3333, 0.1667, 0.1873], ["C", 0.5, 0.5, 0.1873], ["C", 0.6667, 0.8333, 0.1873], ["C", 0.5, 1.0, 0.1873], ["C", 0.6667, 0.3333, 0.1873], ["C", 0.8333, 0.6667, 0.1873], ["C", 0.8333, 0.1667, 0.1873], ["Si", 1.0, 0.5, 0.2307], ["Si", 0.1667, 0.8333, 0.2307], ["Si", 0.0, 0.0, 0.2307], ["Si", 0.1667, 0.3333, 0.2307], ["Si", 0.3333, 0.6667, 0.2307], ["Si", 0.3333, 0.1667, 0.2307], ["Si", 0.5, 0.5, 0.2307], ["Si", 0.6667, 0.8333, 0.2307], ["Si", 0.5, 1.0, 0.2307], ["Si", 0.6667, 0.3333, 0.2307], ["Si", 0.8333, 0.6667, 0.2307], ["Si", 0.8333, 0.1667, 0.2307], ["C", 0.1667, 0.6667, 0.2452], ["C", 0.3333, 0.0, 0.2452], ["C", 0.1667, 0.1667, 0.2452], ["C", 0.3333, 0.5, 0.2452], ["C", 0.5, 0.8333, 0.2452], ["C", 0.5, 0.3333, 0.2452], ["C", 0.6667, 0.6667, 0.2452], ["C", 0.8333, 0.0, 0.2452], ["C", 0.6667, 0.1667, 0.2452], ["C", 0.8333, 0.5, 0.2452], ["C", 0.0, 0.8333, 0.2452], ["C", 0.0, 0.3333, 0.2452], ["H", 0.1667, 0.6667, 0.2697], ["H", 0.3333, 0.0, 0.2697], ["H", 0.1667, 0.1667, 0.2697], ["H", 0.3333, 0.5, 0.2697], ["H", 0.5, 0.8333, 0.2697], ["H", 0.5, 0.3333, 0.2697], ["H", 0.6667, 0.6667, 0.2697], ["H", 0.8333, 0.0, 0.2697], ["H", 0.6667, 0.1667, 0.2697], ["H", 0.8333, 0.5, 0.2697], ["H", 0.0, 0.8333, 0.2697], ["H", 0.0, 0.3333, 0.2697], ["O", 0.6423, 0.9989, 0.7805], ["O", 0.3214, 0.1341, 0.8672], ["O", 0.8158, 0.1499, 0.6654], ["O", 0.596, 0.2201, 0.8791], ["O", 0.4599, 0.5187, 0.7308], ["O", 0.6613, 0.2806, 0.7772], ["O", 0.6742, 0.3427, 0.9616], ["O", 0.6442, 0.1481, 0.7171], ["O", 0.1425, 0.003, 0.8214], ["Y", 0.7132, 0.6694, 0.8914], ["O", 0.4854, 0.9835, 0.9632], ["Ti", 0.7242, 0.1784, 0.7576], ["O", 0.2543, 0.6941, 0.7264], ["O", 0.3893, 0.5958, 0.8322], ["O", 0.7063, 0.7854, 0.8029], ["Ti", 0.2556, 0.2039, 0.8039], ["Y", 0.4835, 0.2576, 0.9236], ["O", 0.7408, 0.5507, 0.719], ["Ti", 0.8335, 0.501, 0.9373], ["O", 0.98, 0.685, 0.8258], ["O", 0.0063, 0.0046, 0.9637], ["Ti", 0.1538, 0.8416, 0.8148], ["O", 0.9466, 0.0285, 0.7789], ["O", 0.9558, 0.5574, 0.7359], ["Y", 0.6289, 0.6734, 0.7006], ["Ti", 0.912, 0.5993, 0.6954], ["O", 0.1633, 0.2543, 0.8369], ["Ti", 0.4913, 0.9305, 0.8114], ["O", 0.3105, 0.7218, 0.9074], ["Ti", 0.2037, 0.4487, 0.8308], ["Y", 0.3081, 0.3439, 0.6996], ["O", 0.121, 0.3412, 0.7242], ["Ti", 0.8061, 0.7089, 0.8239], ["O", 0.7795, 0.7813, 0.7429], ["O", 0.3203, 0.148, 0.6664], ["Ti", 0.3898, 0.6898, 0.8684], ["O", 0.9516, 0.6825, 0.9084], ["Y", 0.6345, 0.3288, 0.8281], ["Ti", 0.8154, 0.0221, 0.9334], ["O", 0.7671, 0.5793, 0.784], ["Y", 0.3378, 0.5265, 0.9319], ["O", 0.979, 0.517, 0.6669], ["O", 0.3068, 0.3094, 0.9134], ["Ti", 0.7665, 0.9069, 0.7703], ["O", 0.4906, 0.5072, 0.9611], ["Y", 0.1152, 0.5074, 0.7544], ["Ti", 0.1577, 0.1784, 0.9364], ["Ti", 0.3605, 0.8089, 0.6982], ["O", 0.3942, 0.0037, 0.9108], ["O", 0.1387, 0.0824, 0.7234], ["Ti", 0.2038, 0.9737, 0.7464], ["O", 0.1183, 0.5021, 0.8042], ["O", 0.0108, 0.9906, 0.6635], ["O", 0.3134, 0.8329, 0.796], ["O", 0.5026, 0.0018, 0.6665], ["O", 0.4911, 0.5013, 0.6662], ["O", 0.8217, 0.0488, 0.7284], ["Ti", 0.3362, 0.8523, 0.9384], ["O", 0.8723, 0.8377, 0.8554], ["O", 0.1692, 0.8353, 0.9609], ["O", 0.015, 0.7969, 0.7109], ["O", 0.3202, 0.974, 0.7131], ["O", 0.6726, 0.4724, 0.9137], ["Y", 0.552, 0.4172, 0.7582], ["O", 0.8445, 0.3454, 0.8485], ["Ti", 0.8819, 0.679, 0.7524], ["O", 0.852, 0.6714, 0.9625], ["O", 0.222, 0.8375, 0.8555], ["O", 0.1348, 0.9981, 0.914], ["O", 0.182, 0.5235, 0.8679], ["Ti", 0.996, 0.844, 0.934], ["O", 0.8221, 0.6619, 0.6652], ["O", 0.9183, 0.2738, 0.7633], ["O", 0.5422, 0.8486, 0.7125], ["Ti", 0.5038, 0.1695, 0.6928], ["O", 0.1687, 0.3283, 0.6638], ["Ti", 0.1317, 0.9614, 0.6865], ["O", 0.8427, 0.1604, 0.9623], ["O", 0.6853, 0.8577, 0.6657], ["O", 0.6964, 0.5524, 0.8471], ["O", 0.6337, 0.3066, 0.6655], ["O", 0.4631, 0.2684, 0.719], ["Y", 0.0167, 0.5871, 0.8688], ["O", 0.6843, 0.8693, 0.9612], ["O", 0.4947, 0.6375, 0.8923], ["O", 0.8486, 0.8654, 0.9176], ["Ti", 0.0253, 0.1817, 0.747], ["O", 0.0658, 0.8169, 0.7711], ["O", 0.7359, 0.0667, 0.9015], ["Y", 0.0763, 0.0556, 0.8679], ["O", 0.3209, 0.1672, 0.9623], ["O", 0.4951, 0.8752, 0.8519], ["Ti", 0.3899, 0.0189, 0.8682], ["O", 0.333, 0.6858, 0.964], ["O", 0.3372, 0.6846, 0.6657], ["Ti", 0.7017, 0.0181, 0.6949], ["O", 0.4896, 0.0859, 0.826], ["O", 0.4477, 0.3396, 0.8058], ["O", 0.1696, 0.3321, 0.9626], ["O", 0.1909, 0.2783, 0.7753], ["O", 0.0088, 0.1506, 0.9113], ["O", 0.3085, 0.0984, 0.7735], ["Ti", 0.7762, 0.246, 0.8843], ["O", 0.1737, 0.8392, 0.6634], ["O", 0.889, 0.408, 0.9068], ["O", 0.9799, 0.5036, 0.9628]]}, "structure_after_r2scan": {"lattice_angstrom": [[9.228, 5.328, 0.0], [-9.228, 5.328, 0.0], [0.0, 0.0, 43.65]], "sites_fractional": [["Si", 0.996, 0.4992, 0.6288], ["Si", 0.1669, 0.8302, 0.6256], ["Si", 0.0006, 0.9981, 0.626], ["Si", 0.1662, 0.3322, 0.628], ["Si", 0.3331, 0.6661, 0.6282], ["Si", 0.3299, 0.1624, 0.6277], ["Si", 0.4967, 0.4989, 0.6285], ["Si", 0.6703, 0.8363, 0.6279], ["Si", 0.5007, 0.9976, 0.6279], ["Si", 0.6606, 0.3273, 0.6281], ["Si", 0.83, 0.6635, 0.6275], ["Si", 0.8324, 0.1647, 0.6279], ["C", 0.1648, 0.6629, 0.6135], ["C", 0.3345, 0.9988, 0.6132], ["C", 0.1663, 0.1649, 0.6129], ["C", 0.3325, 0.5002, 0.6135], ["C", 0.5012, 0.8327, 0.6138], ["C", 0.4963, 0.3311, 0.6141], ["C", 0.665, 0.6663, 0.6141], ["C", 0.8352, 0.0005, 0.613], ["C", 0.6656, 0.1645, 0.6135], ["C", 0.8285, 0.4959, 0.614], ["C", 0.9982, 0.8294, 0.6128], ["C", 0.9982, 0.3333, 0.6146], ["Si", 0.1661, 0.6653, 0.5702], ["Si", 0.334, 0.0002, 0.57], ["Si", 0.167, 0.1665, 0.57], ["Si", 0.3333, 0.5003, 0.5705], ["Si", 0.5003, 0.8332, 0.5704], ["Si", 0.499, 0.3328, 0.5705], ["Si", 0.666, 0.6666, 0.5705], ["Si", 0.8337, 0.0002, 0.57], ["Si", 0.6664, 0.1662, 0.5703], ["Si", 0.8322, 0.4989, 0.5705], ["Si", 0.9993, 0.8323, 0.5698], ["Si", 0.9995, 0.3336, 0.5708], ["C", 0.1667, 0.5, 0.5558], ["C", 0.3333, 0.8333, 0.5558], ["C", 0.1667, 1.0, 0.5558], ["C", 0.3333, 0.3333, 0.5558], ["C", 0.5, 0.6667, 0.5558], ["C", 0.5, 0.1667, 0.5558], ["C", 0.6667, 0.5, 0.5558], ["C", 0.8333, 0.8333, 0.5558], ["C", 0.6667, 1.0, 0.5558], ["C", 0.8333, 0.3333, 0.5558], ["C", 0.0, 0.6667, 0.5558], ["C", 0.0, 0.1667, 0.5558], ["Si", 0.1667, 0.5, 0.5124], ["Si", 0.3333, 0.8333, 0.5124], ["Si", 0.1667, 1.0, 0.5124], ["Si", 0.3333, 0.3333, 0.5124], ["Si", 0.5, 0.6667, 0.5124], ["Si", 0.5, 0.1667, 0.5124], ["Si", 0.6667, 0.5, 0.5124], ["Si", 0.8333, 0.8333, 0.5124], ["Si", 0.6667, 1.0, 0.5124], ["Si", 0.8333, 0.3333, 0.5124], ["Si", 0.0, 0.6667, 0.5124], ["Si", 0.0, 0.1667, 0.5124], ["C", 0.1667, 0.6667, 0.498], ["C", 0.3333, 0.0, 0.498], ["C", 0.1667, 0.1667, 0.498], ["C", 0.3333, 0.5, 0.498], ["C", 0.5, 0.8333, 0.498], ["C", 0.5, 0.3333, 0.498], ["C", 0.6667, 0.6667, 0.498], ["C", 0.8333, 0.0, 0.498], ["C", 0.6667, 0.1667, 0.498], ["C", 0.8333, 0.5, 0.498], ["C", 0.0, 0.8333, 0.498], ["C", 0.0, 0.3333, 0.498], ["Si", 0.1667, 0.6667, 0.4548], ["Si", 0.3333, 0.0, 0.4548], ["Si", 0.1667, 0.1667, 0.4548], ["Si", 0.3333, 0.5, 0.4548], ["Si", 0.5, 0.8333, 0.4548], ["Si", 0.5, 0.3333, 0.4548], ["Si", 0.6667, 0.6667, 0.4548], ["Si", 0.8333, 0.0, 0.4548], ["Si", 0.6667, 0.1667, 0.4548], ["Si", 0.8333, 0.5, 0.4548], ["Si", 0.0, 0.8333, 0.4548], ["Si", 0.0, 0.3333, 0.4548], ["C", 1.0, 0.5, 0.4405], ["C", 0.1667, 0.8333, 0.4405], ["C", 0.0, 0.0, 0.4405], ["C", 0.1667, 0.3333, 0.4405], ["C", 0.3333, 0.6667, 0.4405], ["C", 0.3333, 0.1667, 0.4405], ["C", 0.5, 0.5, 0.4405], ["C", 0.6667, 0.8333, 0.4405], ["C", 0.5, 1.0, 0.4405], ["C", 0.6667, 0.3333, 0.4405], ["C", 0.8333, 0.6667, 0.4405], ["C", 0.8333, 0.1667, 0.4405], ["Si", 1.0, 0.5, 0.3971], ["Si", 0.1667, 0.8333, 0.3971], ["Si", 0.0, 0.0, 0.3971], ["Si", 0.1667, 0.3333, 0.3971], ["Si", 0.3333, 0.6667, 0.3971], ["Si", 0.3333, 0.1667, 0.3971], ["Si", 0.5, 0.5, 0.3971], ["Si", 0.6667, 0.8333, 0.3971], ["Si", 0.5, 1.0, 0.3971], ["Si", 0.6667, 0.3333, 0.3971], ["Si", 0.8333, 0.6667, 0.3971], ["Si", 0.8333, 0.1667, 0.3971], ["C", 0.1667, 0.6667, 0.3826], ["C", 0.3333, 0.0, 0.3826], ["C", 0.1667, 0.1667, 0.3826], ["C", 0.3333, 0.5, 0.3826], ["C", 0.5, 0.8333, 0.3826], ["C", 0.5, 0.3333, 0.3826], ["C", 0.6667, 0.6667, 0.3826], ["C", 0.8333, 0.0, 0.3826], ["C", 0.6667, 0.1667, 0.3826], ["C", 0.8333, 0.5, 0.3826], ["C", 0.0, 0.8333, 0.3826], ["C", 0.0, 0.3333, 0.3826], ["H", 0.1667, 0.6667, 0.3581], ["H", 0.3333, 0.0, 0.3581], ["H", 0.1667, 0.1667, 0.3581], ["H", 0.3333, 0.5, 0.3581], ["H", 0.5, 0.8333, 0.3581], ["H", 0.5, 0.3333, 0.3581], ["H", 0.6667, 0.6667, 0.3581], ["H", 0.8333, 0.0, 0.3581], ["H", 0.6667, 0.1667, 0.3581], ["H", 0.8333, 0.5, 0.3581], ["H", 0.0, 0.8333, 0.3581], ["H", 0.0, 0.3333, 0.3581], ["Si", 0.998, 0.5011, 0.0001], ["Si", 0.1679, 0.8341, 0.0], ["Si", 0.0009, 0.0017, 0.0017], ["Si", 0.1672, 0.3348, 0.0005], ["Si", 0.3347, 0.6707, 0.0015], ["Si", 0.3326, 0.1673, 0.0], ["Si", 0.5007, 0.5028, 0.9985], ["Si", 0.6706, 0.84, 0.9984], ["Si", 0.4996, 0.9983, 0.0006], ["Si", 0.6679, 0.3342, 0.9999], ["Si", 0.835, 0.6676, 0.0005], ["Si", 0.8363, 0.1671, 0.9996], ["C", 0.1659, 0.6677, 0.0145], ["C", 0.3334, 0.0009, 0.0143], ["C", 0.1675, 0.1685, 0.0149], ["C", 0.3339, 0.502, 0.0142], ["C", 0.503, 0.8348, 0.0149], ["C", 0.5007, 0.3347, 0.0135], ["C", 0.6682, 0.67, 0.0129], ["C", 0.8353, 0.0019, 0.015], ["C", 0.6678, 0.1668, 0.0134], ["C", 0.8321, 0.5005, 0.015], ["C", 0.0018, 0.8345, 0.0143], ["C", 0.0007, 0.3353, 0.0139], ["Si", 0.1662, 0.6668, 0.0577], ["Si", 0.3331, 1.0, 0.0576], ["Si", 0.1668, 0.1671, 0.0579], ["Si", 0.3334, 0.5002, 0.0575], ["Si", 0.501, 0.8335, 0.0577], ["Si", 0.5002, 0.3337, 0.0572], ["Si", 0.6667, 0.6673, 0.0569], ["Si", 0.8333, 0.0001, 0.0578], ["Si", 0.6669, 0.1666, 0.0573], ["Si", 0.8327, 0.4999, 0.0578], ["Si", 0.0004, 0.8333, 0.0578], ["Si", 0.0, 0.3335, 0.0574], ["C", 0.1667, 0.5, 0.072], ["C", 0.3333, 0.8333, 0.072], ["C", 0.1667, 1.0, 0.072], ["C", 0.3333, 0.3333, 0.072], ["C", 0.5, 0.6667, 0.072], ["C", 0.5, 0.1667, 0.072], ["C", 0.6667, 0.5, 0.072], ["C", 0.8333, 0.8333, 0.072], ["C", 0.6667, 1.0, 0.072], ["C", 0.8333, 0.3333, 0.072], ["C", 0.0, 0.6667, 0.072], ["C", 0.0, 0.1667, 0.072], ["Si", 0.1667, 0.5, 0.1154], ["Si", 0.3333, 0.8333, 0.1154], ["Si", 0.1667, 1.0, 0.1154], ["Si", 0.3333, 0.3333, 0.1154], ["Si", 0.5, 0.6667, 0.1154], ["Si", 0.5, 0.1667, 0.1154], ["Si", 0.6667, 0.5, 0.1154], ["Si", 0.8333, 0.8333, 0.1154], ["Si", 0.6667, 1.0, 0.1154], ["Si", 0.8333, 0.3333, 0.1154], ["Si", 0.0, 0.6667, 0.1154], ["Si", 0.0, 0.1667, 0.1154], ["C", 0.1667, 0.6667, 0.1298], ["C", 0.3333, 0.0, 0.1298], ["C", 0.1667, 0.1667, 0.1298], ["C", 0.3333, 0.5, 0.1298], ["C", 0.5, 0.8333, 0.1298], ["C", 0.5, 0.3333, 0.1298], ["C", 0.6667, 0.6667, 0.1298], ["C", 0.8333, 0.0, 0.1298], ["C", 0.6667, 0.1667, 0.1298], ["C", 0.8333, 0.5, 0.1298], ["C", 0.0, 0.8333, 0.1298], ["C", 0.0, 0.3333, 0.1298], ["Si", 0.1667, 0.6667, 0.1731], ["Si", 0.3333, 0.0, 0.1731], ["Si", 0.1667, 0.1667, 0.1731], ["Si", 0.3333, 0.5, 0.1731], ["Si", 0.5, 0.8333, 0.1731], ["Si", 0.5, 0.3333, 0.1731], ["Si", 0.6667, 0.6667, 0.1731], ["Si", 0.8333, 0.0, 0.1731], ["Si", 0.6667, 0.1667, 0.1731], ["Si", 0.8333, 0.5, 0.1731], ["Si", 0.0, 0.8333, 0.1731], ["Si", 0.0, 0.3333, 0.1731], ["C", 1.0, 0.5, 0.1873], ["C", 0.1667, 0.8333, 0.1873], ["C", 0.0, 0.0, 0.1873], ["C", 0.1667, 0.3333, 0.1873], ["C", 0.3333, 0.6667, 0.1873], ["C", 0.3333, 0.1667, 0.1873], ["C", 0.5, 0.5, 0.1873], ["C", 0.6667, 0.8333, 0.1873], ["C", 0.5, 1.0, 0.1873], ["C", 0.6667, 0.3333, 0.1873], ["C", 0.8333, 0.6667, 0.1873], ["C", 0.8333, 0.1667, 0.1873], ["Si", 1.0, 0.5, 0.2307], ["Si", 0.1667, 0.8333, 0.2307], ["Si", 0.0, 0.0, 0.2307], ["Si", 0.1667, 0.3333, 0.2307], ["Si", 0.3333, 0.6667, 0.2307], ["Si", 0.3333, 0.1667, 0.2307], ["Si", 0.5, 0.5, 0.2307], ["Si", 0.6667, 0.8333, 0.2307], ["Si", 0.5, 1.0, 0.2307], ["Si", 0.6667, 0.3333, 0.2307], ["Si", 0.8333, 0.6667, 0.2307], ["Si", 0.8333, 0.1667, 0.2307], ["C", 0.1667, 0.6667, 0.2452], ["C", 0.3333, 0.0, 0.2452], ["C", 0.1667, 0.1667, 0.2452], ["C", 0.3333, 0.5, 0.2452], ["C", 0.5, 0.8333, 0.2452], ["C", 0.5, 0.3333, 0.2452], ["C", 0.6667, 0.6667, 0.2452], ["C", 0.8333, 0.0, 0.2452], ["C", 0.6667, 0.1667, 0.2452], ["C", 0.8333, 0.5, 0.2452], ["C", 0.0, 0.8333, 0.2452], ["C", 0.0, 0.3333, 0.2452], ["H", 0.1667, 0.6667, 0.2697], ["H", 0.3333, 0.0, 0.2697], ["H", 0.1667, 0.1667, 0.2697], ["H", 0.3333, 0.5, 0.2697], ["H", 0.5, 0.8333, 0.2697], ["H", 0.5, 0.3333, 0.2697], ["H", 0.6667, 0.6667, 0.2697], ["H", 0.8333, 0.0, 0.2697], ["H", 0.6667, 0.1667, 0.2697], ["H", 0.8333, 0.5, 0.2697], ["H", 0.0, 0.8333, 0.2697], ["H", 0.0, 0.3333, 0.2697], ["O", 0.6495, 0.9922, 0.7803], ["O", 0.3239, 0.1288, 0.867], ["O", 0.8178, 0.1468, 0.6652], ["O", 0.6014, 0.2201, 0.8795], ["O", 0.4662, 0.5143, 0.7304], ["O", 0.6688, 0.2728, 0.7768], ["O", 0.6755, 0.3418, 0.9619], ["O", 0.6489, 0.1409, 0.7169], ["O", 0.1438, 0.9923, 0.8218], ["Y", 0.7163, 0.6648, 0.891], ["O", 0.4835, 0.982, 0.9633], ["Ti", 0.7299, 0.17, 0.757], ["O", 0.2574, 0.6926, 0.7268], ["O", 0.3983, 0.5831, 0.8338], ["O", 0.7124, 0.776, 0.8031], ["Ti", 0.2633, 0.1919, 0.8038], ["Y", 0.4875, 0.2542, 0.9245], ["O", 0.7453, 0.5441, 0.7188], ["Ti", 0.8357, 0.5004, 0.9379], ["O", 0.9889, 0.6775, 0.8266], ["O", 0.0056, 0.0027, 0.9637], ["Ti", 0.1614, 0.8349, 0.8149], ["O", 0.949, 0.0175, 0.7788], ["O", 0.958, 0.5463, 0.7349], ["Y", 0.6355, 0.6682, 0.6999], ["Ti", 0.9172, 0.5957, 0.6945], ["O", 0.172, 0.2469, 0.8362], ["Ti", 0.5008, 0.9264, 0.8117], ["O", 0.3093, 0.7156, 0.9072], ["Ti", 0.212, 0.441, 0.8311], ["Y", 0.3158, 0.3399, 0.6985], ["O", 0.1288, 0.3299, 0.7243], ["Ti", 0.8146, 0.7015, 0.8238], ["O", 0.7825, 0.7697, 0.7433], ["O", 0.3224, 0.1447, 0.6666], ["Ti", 0.3941, 0.6832, 0.8686], ["O", 0.955, 0.6799, 0.9091], ["Y", 0.6458, 0.3256, 0.8272], ["Ti", 0.8194, 0.0201, 0.934], ["O", 0.7763, 0.5708, 0.7843], ["Y", 0.3418, 0.5241, 0.9325], ["O", 0.9825, 0.5127, 0.6665], ["O", 0.3116, 0.3068, 0.9134], ["Ti", 0.7693, 0.8959, 0.7702], ["O", 0.4927, 0.5057, 0.9615], ["Y", 0.1194, 0.4975, 0.7526], ["Ti", 0.162, 0.1766, 0.9363], ["Ti", 0.365, 0.8045, 0.6978], ["O", 0.3983, 0.9995, 0.9108], ["O", 0.1422, 0.0692, 0.7242], ["Ti", 0.2098, 0.9579, 0.746], ["O", 0.1371, 0.4946, 0.802], ["O", 0.0135, 0.989, 0.6638], ["O", 0.3227, 0.8251, 0.7971], ["O", 0.5039, 0.9974, 0.6664], ["O", 0.4944, 0.499, 0.666], ["O", 0.8273, 0.0373, 0.7272], ["Ti", 0.3365, 0.8471, 0.9387], ["O", 0.879, 0.8309, 0.8554], ["O", 0.1707, 0.8336, 0.9611], ["O", 0.0204, 0.7909, 0.7112], ["O", 0.3278, 0.9692, 0.7123], ["O", 0.6741, 0.4702, 0.9141], ["Y", 0.5594, 0.4144, 0.7576], ["O", 0.8519, 0.339, 0.8489], ["Ti", 0.8882, 0.6688, 0.7519], ["O", 0.8534, 0.6705, 0.9627], ["O", 0.2307, 0.8348, 0.8558], ["O", 0.1391, 0.9958, 0.9144], ["O", 0.1846, 0.5174, 0.8673], ["Ti", 0.9966, 0.8413, 0.9343], ["O", 0.8245, 0.6594, 0.6654], ["O", 0.9246, 0.2623, 0.7626], ["O", 0.5444, 0.8427, 0.7121], ["Ti", 0.5093, 0.165, 0.6925], ["O", 0.1722, 0.3272, 0.6642], ["Ti", 0.1346, 0.9589, 0.6863], ["O", 0.8443, 0.1592, 0.9623], ["O", 0.687, 0.8528, 0.6655], ["O", 0.7047, 0.5456, 0.8473], ["O", 0.6362, 0.304, 0.6656], ["O", 0.4673, 0.261, 0.7196], ["Y", 0.0211, 0.5819, 0.87], ["O", 0.6856, 0.8675, 0.9613], ["O", 0.499, 0.6347, 0.8934], ["O", 0.8508, 0.8622, 0.9172], ["Ti", 0.0303, 0.1682, 0.7464], ["O", 0.071, 0.8034, 0.7712], ["O", 0.7388, 0.0639, 0.902], ["Y", 0.08, 0.05, 0.8681], ["O", 0.3225, 0.1652, 0.9625], ["O", 0.5045, 0.8649, 0.8514], ["Ti", 0.3953, 0.0163, 0.8685], ["O", 0.3337, 0.6835, 0.964], ["O", 0.337, 0.6799, 0.6656], ["Ti", 0.7068, 0.0123, 0.6941], ["O", 0.5007, 0.0819, 0.8271], ["O", 0.4557, 0.329, 0.805], ["O", 0.1716, 0.33, 0.9625], ["O", 0.198, 0.2582, 0.774], ["O", 0.0126, 0.1483, 0.9113], ["O", 0.3121, 0.0764, 0.7744], ["Ti", 0.7791, 0.2427, 0.8849], ["O", 0.1728, 0.8351, 0.6633], ["O", 0.8891, 0.4052, 0.9073], ["O", 0.9809, 0.5024, 0.9631]]}, "definitions": "The barrier for holes is the channel's valence edge less the insulator's, and that for electrons is the insulator's conduction edge less the channel's. By our own rule, the glass's valence edge passes over one filled level for every 20 anions, which in oxides usually puts it 0.2 to 0.7 eV under the highest, and with nitrogen can put it further. Its conduction edge passes over up to as many empty levels that are spread over fewer than ten atoms.", "run_times": ["r²SCAN and HSE06 on the channel's crystal (8 atoms): 8 s on 16 vCPUs (Intel Xeon).", "melt, quench and vibrations of the glass with PET-MAD, 6 runs (97 atoms): 1,514 to 4,468 s each on 4 vCPUs (AMD EPYC).", "r²SCAN relaxation of the glass in the DFT code, 6 runs (97 atoms): 209 to 408 s each on 16 vCPUs (AMD EPYC).", "levels of the glass in the DFT code, once with HSE06 and twice with dielectric-dependent PBE0, 6 runs (97 atoms): 216 to 552 s each on 16 vCPUs (AMD EPYC, Intel Xeon).", "melt and quench of the insulator on the channel with PET-MAD, 10 runs (274 atoms): 628 to 1,758 s each on 16 vCPUs (AMD EPYC, Intel Xeon).", "r²SCAN relaxation of the stack in the DFT code, 10 runs (370 atoms): 175 to 387 s each on 16 vCPUs (AMD EPYC, Intel Xeon)."]}